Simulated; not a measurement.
{"formula": "LiPb2OsO6", "space_group": "I4/m", "property": "plasma frequency and Fermi velocity", "method": {"name": "r²SCAN", "program": "The DFT code and BoltzTraP2 26.3.1", "known_error": "In our tests on 28 metals, its plasma frequencies missed the measured ones by 13% in the median and were mostly too high, most of all in the magnets Fe and FeSn, at 1.7 and 2.6 times the measured."}, "notes": ["BoltzTraP2 interpolated the bands from 332 irreducible k-points. The sums over the Fermi surface are at 300 K, without spin–orbit coupling. The plasma frequency is Drude's, unscreened. All electrons are taken to have one mean free path λ, which isn't calculated. Correlations that make electrons heavier are left out.", "These are the figures of the magnetic order that is given, and can change much with that order.", "The remaining notes are on the crystal's structure and ground state.", "Without a U, r²SCAN can turn an insulating oxide or halide with moments into a metal.", "The magnetic orders were compared without spin–orbit coupling, which is strong on Os, and can change which is lowest.", "r²SCAN can give a metal moments that are too large, or that the real one lacks, and can choose the wrong order."], "structure": {"cell": {"a": 5.477, "c": 8.259}, "sites": [["Li", "2a", 0, 0, 0], ["Pb", "4d", 0, 0.5, 0.25], ["Os", "2b", 0, 0, 0.5], ["O", "4e", 0, 0, 0.2686], ["O", "8h", 0.2081, 0.3213, 0]], "relaxed_in": "r²SCAN", "starting_structure": "a calculated one, made by putting other elements into a structure from the Materials Project or the Crystallography Open Database and relaxing it with the learned potential PET-OMat"}, "values": {"plasma_frequency_eV": 2.13, "rms_fermi_velocity_1e5_m_per_s": 3.23, "resistivity_times_mean_free_path_1e-16_ohm_m2": 35.5, "lowest_plasma_frequency_eV": 0.94, "highest_plasma_frequency_eV": 2.53, "resistivity_times_mean_free_path_along_best_axis_1e-16_ohm_m2": 25.6, "resistivity_times_mean_free_path_along_worst_axis_1e-16_ohm_m2": 157}, "ground_state": {"method": "r²SCAN", "program": "dft", "energy_above_hull_meV_per_atom": 0, "magnetic_order": "antiferromagnetic"}, "notes_on_the_results": {"notes": ["The plasma frequency is 2.53 eV in the ab plane and 0.94 along c, with a root mean square of 2.13. On their own k-mesh, these sums have 0.21 states per eV and atom at the Fermi level.", "The resistivity times λ is 25.6 × 10⁻¹⁶ Ω m² in the ab plane and 157 along c, with a harmonic mean of 35.5."]}, "run_times": {"this_property": ["r²SCAN single point with band energies, 5 runs (20 atoms, 392 k-points, spin-polarised): from 28 s (bands at 51 k-points) to 57 s (bands at 320 k-points) on 16 vCPUs, summing to 3.5 min.", "BoltzTraP2, band interpolation and Boltzmann transport, 3 runs (20 atoms, 12 bands): from 2 s (51 irreducible k-points) to 3 s (332 irreducible k-points) on 4 vCPUs (AMD EPYC), summing to 8 s.", "Together these used 57 vCPU-minutes."]}}